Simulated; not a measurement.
{"formula": "Ce3AlN", "space_group": "Pm-3m", "property": "surface energy and work function", "of": {"face": "(1 1 1)", "terminations": ["N, with Ce3Al at 1.42 Å beneath it as cut", "Ce3Al, with N at 1.42 Å beneath it as cut"]}, "method": {"name": "r²SCAN on a slab", "program": "dft"}, "notes": ["The cut breaks 14.4 Ce–Al (3.47 Å), 14.4 Ce–Ce (3.47 Å) and 7.2 Ce–N (2.46 Å) bonds per nm², for the two new faces together.", "The slab's two sides differ, so its energy and stress are their means, and any pair of numbers is in the order of the terminations.", "The slab is bare and stoichiometric. A learned potential (PET-OMat) chose its cut and starting positions, from which r²SCAN relaxed it, with its middle held.", "The remaining notes are on the crystal's structure and ground state.", "r²SCAN leaves the 4f electron of trivalent Ce at the Fermi level, which can make an insulator a metal. A partly filled 4f shell has several states in r²SCAN, and a calculation can end in one that is up to 0.1 eV per atom above the lowest.", "r²SCAN can give a metal moments that are too large, or that the real one lacks, and can choose the wrong order."], "caution": "Some of these results are doubtful; see the notes after them.", "values": {"mean_surface_energy_J_per_m2": null, "work_function_eV": null}, "structure": {"cell": {"a": 4.912}, "sites": [["Ce", "3c", 0, 0.5, 0.5], ["Al", "1a", 0, 0, 0], ["N", "1b", 0.5, 0.5, 0.5]], "relaxed_in": "r²SCAN", "starting_structure": "a calculated one from the Materials Project", "slab": {"atoms": 20, "thickness_A": 11.3, "surface_cell": {"a": 6.95, "b": 6.95, "gamma": 60.0}}}, "ground_state": {"method": "r²SCAN", "program": "dft", "energy_above_hull_meV_per_atom": 0, "magnetic_order": "ferromagnetic", "kind_of_order_is_decided_in_this_method": false}, "notes_on_the_results": {"notes": ["Those differ slightly, which adds to the error of any difference between the runs, and can by itself fail a check.", "The slab, or the cell that it's set against, may not have kept the crystal's state of spins and orbitals. So its figures are unreliable, and none is given as a value.", "The remaining notes are on the crystal's structure and ground state.", "The magnetic order is undecided, since the lowest states are too close to rank with confidence."], "on_the_method": {"known_error": "None applies, since it gives no value."}}, "run_times": {"this_property": ["The learned potential PET-OMat, first guess at the structure, which DFT may not use (5 atoms): 12 s on 4 vCPUs (Intel Xeon).", "The learned potential PET-OMat, screening and relaxations of candidate slabs, 3 runs (at most 96 atoms): from 44 s (1 face) to 1.7 min (7 faces) on 16 vCPUs (AMD EPYC), summing to 3.1 min.", "r²SCAN relaxation in a fixed cell, 4 runs (spin-polarised, cell with vacuum): from 2.3 min (15 atoms, 64 k-points, 4 steps) to 41 min (15 atoms, 48 k-points, 5 steps) on 16 vCPUs (AMD EPYC), summing to 92 min.", "r²SCAN relaxation in a fixed cell (40 atoms, 18 k-points, spin-polarised, cell with vacuum, 7 steps): 3.9 h on 32 vCPUs (AMD EPYC).", "r²SCAN single point, 3 runs (spin-polarised, cell with vacuum): from 3.2 min (15 atoms, 121 k-points) to 20 min (15 atoms, 88 k-points) on 16 vCPUs (AMD EPYC), summing to 40 min.", "r²SCAN single point, 2 runs (spin-polarised, cell with vacuum): 61 min (30 atoms, 48 k-points) and 1.9 h (40 atoms, 40 k-points) on 32 vCPUs (Intel Xeon).", "r²SCAN single point, 3 runs (5 atoms, spin-polarised): from 37 s (1,694 k-points) to 2.0 min (1,472 k-points) on 4 vCPUs (AMD EPYC), summing to 4.2 min.", "r²SCAN single point, 2 runs (10 atoms, spin-polarised): 58 s (912 k-points) and 1.7 min (920 k-points) on 16 vCPUs (AMD EPYC).", "r²SCAN relaxation in a fixed cell, with its SCF unconverged, 2 runs (spin-polarised, cell with vacuum): 11 min (15 atoms, 48 k-points) and 17 min (40 atoms, 18 k-points) on 16 vCPUs (AMD EPYC).", "r²SCAN single point, with its SCF unconverged, 2 runs (spin-polarised, cell with vacuum): 11 min (30 atoms, 48 k-points) and 40 min (40 atoms, 40 k-points) on 16 vCPUs (AMD EPYC).", "r²SCAN single point, stopped by an error (20 atoms, 64 k-points, spin-polarised, cell with vacuum): 16 min on 16 vCPUs (AMD EPYC).", "Together these used 279 vCPU-hours.", "These runs were for 5 cuts of its faces together."]}}